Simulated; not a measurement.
{"material": "amorphous Fe₄₁Co₂₈B₁₉P₁₂", "nominal_atomic_percent": {"B": 19.0, "Co": 28.0, "Fe": 41.0, "P": 12.0}, "how_its_cells_were_made": "The learned potential PET-OMat-S 1.0 cooled 4 melts of about 100 atoms (starting temperature 2400 to 2600 K) at 66 to 72 K/ps, with its pressure corrected to DFT's, to 45% of their starting temperature, and then to 300 K in a few ps. VASP, in r²SCAN at one k-point, with collinear spin from a ferromagnetic start, then relaxed each glass's atoms and volume at 0 K. So fast a quench leaves more disorder than a real glass has, and the composition may really crystallise or unmix.", "cell": "Number 4 of 4. One cell's values scatter about the glass's.", "atoms_in_the_cell": {"B": 19, "Co": 29, "Fe": 42, "P": 12}, "structure": {"method": "A learned potential's quench, relaxed in r²SCAN by VASP.", "cubic_cell_side_angstrom": 10.183, "positions_angstrom": {"B": [[6.05, 6.13, 9.55], [6.32, 1.24, 8.26], [4.98, 6.44, 2.95], [1.18, 9.91, 7.36], [1.65, 2.54, 9.43], [5.22, 6.99, 4.59], [0.55, 8.73, 0.07], [0.93, 3.08, 7.87], [8.91, 5.66, 3.74], [6.05, 9.14, 10.06], [1.18, 8.39, 8.48], [3.29, 6.86, 8.07], [6.79, 8.74, 1.5], [5.18, 9.08, 6.79], [8.32, 8.72, 6.71], [8.06, 9.71, 5.29], [7.15, 0.46, 1.5], [7.61, 2.3, 8.73], [5.22, 0.19, 3.6]], "Co": [[3.81, 5.84, 9.78], [10.04, 3.91, 4.31], [7.37, 7.73, 9.98], [1.46, 6.3, 8.44], [8.58, 1.41, 4.51], [5.63, 8.32, 3.24], [10.06, 5.22, 1.97], [6.28, 0.44, 5.3], [4.81, 2.68, 8.58], [2.28, 0.46, 5.7], [10.05, 9.64, 5.83], [3.34, 1.86, 0.3], [6.61, 8.19, 5.6], [2.15, 4.88, 3.8], [6.79, 5.8, 3.9], [1.9, 7.96, 6.34], [2.18, 3.16, 5.76], [6.66, 4.12, 9.05], [7.68, 0.54, 9.78], [1.09, 9.78, 1.83], [8.92, 1.17, 2.04], [9.99, 1.62, 8.7], [2.69, 5.61, 6.34], [1.66, 0.07, 9.4], [5.02, 7.8, 8.77], [8.86, 3.51, 7.78], [0.9, 1.88, 0.9], [2.51, 7.95, 10.07], [4.69, 0.86, 6.92]], "Fe": [[4.74, 0.29, 9.28], [5.2, 10.13, 1.53], [3.3, 8.38, 2.43], [3.21, 0.69, 2.97], [2.16, 3.89, 1.07], [0.79, 7.42, 2.25], [9.38, 9.2, 8.52], [4.43, 7.26, 6.43], [4.5, 4.91, 4.85], [2.7, 4.12, 8.37], [9.75, 7.01, 9.92], [6.74, 9.36, 7.97], [0.26, 1.85, 6.29], [7.4, 6.93, 7.8], [0.58, 4.71, 6.62], [3.27, 5.95, 1.96], [7.43, 9.66, 3.28], [8.57, 3.0, 0.31], [4.09, 9.25, 4.98], [6.54, 2.66, 6.68], [7.96, 6.85, 2.14], [4.52, 2.01, 4.67], [5.01, 5.25, 7.72], [3.26, 9.19, 7.75], [0.83, 1.33, 3.79], [4.13, 3.41, 2.38], [2.58, 1.6, 7.78], [6.11, 2.19, 0.53], [8.87, 7.76, 4.38], [5.91, 5.11, 1.4], [0.62, 6.37, 4.73], [6.49, 1.75, 3.0], [8.01, 3.95, 2.52], [9.92, 7.4, 6.99], [8.92, 8.84, 1.33], [8.53, 5.49, 5.81], [3.1, 6.95, 4.29], [8.05, 5.37, 0.14], [0.34, 4.24, 9.6], [1.58, 8.92, 4.16], [8.22, 0.9, 7.07], [5.16, 7.41, 0.99]], "P": [[2.53, 2.72, 3.69], [9.2, 5.58, 8.17], [4.42, 3.85, 0.19], [9.68, 9.71, 3.5], [9.79, 0.34, 0.2], [4.21, 3.29, 6.61], [8.55, 3.2, 5.71], [5.95, 3.82, 3.48], [1.55, 5.98, 0.48], [3.12, 9.9, 0.81], [6.32, 5.96, 6.01], [10.1, 3.05, 2.32]]}}, "density": {"method": "The volume that VASP's r²SCAN gave after the learned potential's quench.", "known_error": "Against 31 measured amorphous metals it was 3% high on average, and its root-mean-square error in a change was 9%.", "g_per_cm3": 7.28}}